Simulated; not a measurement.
{"formula": "Sr4PdAg3", "space_group": "Pmm2", "property": "electric field gradients and quadrupole couplings", "method": {"name": "r²SCAN", "program": "our DFT code", "known_error": "In our tests on 74 crystals, 83 quadrupole couplings of various elements lay typically 10% from the measured ones, and within 25% four times in five, though small ones can be far off."}, "notes": ["The gradients are for atoms at rest. Vzz is the tensor's principal value of largest size. A coupling is the size of eQVzz/h, for the isotope's tabulated quadrupole moment Q (Stone, IAEA, INDC(NDS)-0833, 2021). A site's number counts its element's sites in the structure's order.", "The gradient at Pd is what is left of large parts that cancel. In our repeats of gradients over 0.3 × 10²¹ V/m² that passed our other checks, our DFT code's and VASP's sizes differed by over a quarter at 3 of 36 sites of Pd and 12 of 55 of Pt."], "caution": "Some of these results are doubtful; see the notes after them.", "values": {"sites": {"Sr1": {"Vzz_1e21_V_per_m2": 0.34, "asymmetry": 0.72, "isotope": "87Sr", "quadrupole_coupling_size_MHz": 2.52, "highest_NQR_line_MHz": 0.402}, "Sr2": {"Vzz_1e21_V_per_m2": -0.8, "asymmetry": 0.16, "isotope": "87Sr", "quadrupole_coupling_size_MHz": 5.91, "highest_NQR_line_MHz": 0.984}, "Sr3": {"Vzz_1e21_V_per_m2": -1.84, "asymmetry": 0.74, "isotope": "87Sr", "quadrupole_coupling_size_MHz": 13.6, "highest_NQR_line_MHz": 2.16}, "Sr4": {"Vzz_1e21_V_per_m2": 2.7, "asymmetry": 0.77, "isotope": "87Sr", "quadrupole_coupling_size_MHz": 19.9, "highest_NQR_line_MHz": 3.16}, "Pd": {"Vzz_1e21_V_per_m2": -4.52, "asymmetry": 0.86, "Vzz_axis": "along b", "isotope": "105Pd", "quadrupole_coupling_size_MHz": 72.1, "highest_NQR_line_MHz": 19.5}, "Ag1": {"Vzz_1e21_V_per_m2": 6.96, "asymmetry": 0.57}, "Ag2": {"Vzz_1e21_V_per_m2": 5.51, "asymmetry": 0.39}, "Ag3": {"Vzz_1e21_V_per_m2": -4.75, "asymmetry": 0.92}}}, "structure": {"cell": {"a": 4.383, "b": 4.723, "c": 11.785}, "sites": [["Sr", "1a", 0, 0, 0], ["Sr", "1b", 0, 0.5, 0.2935], ["Sr", "1c", 0.5, 0, 0.5223], ["Sr", "1d", 0.5, 0.5, 0.788], ["Pd", "1a", 0, 0, 0.7217], ["Ag", "1b", 0, 0.5, 0.5851], ["Ag", "1c", 0.5, 0, 0.218], ["Ag", "1d", 0.5, 0.5, 0.0804]], "relaxed_in": "r²SCAN", "starting_structure": "a calculated one from the Alexandria database"}, "ground_state": {"method": "r²SCAN", "program": "our DFT code", "energy_above_hull_meV_per_atom": 6, "magnetic_order": "none"}, "notes_on_the_results": {"notes": ["By Löwdin's projections, Pd's d orbitals hold 9.51 electrons, and dxy + dx²−y² − (dxz + dyz)/2 − dz² is 0.00, with z along the axis of Vzz. These counts move charge from anions to cations, so they compare only between sites with like neighbours, and to about 0.03 electron. A positive imbalance makes Vzz more positive, but uneven p orbitals, which aren't counted, often outweigh it.", "At Sr1, Sr2, Sr3, Sr4, Ag1, Ag2 and Ag3, a coarser mesh of k-points may change the gradient by up to a quarter, or by 0.04 × 10²¹ V/m² where it is small.", "Where the asymmetry is near 1, Vzz's sign and axis say little."]}, "run_times": {"this_property": ["Our DFT code, r²SCAN single point with electric field gradients, 2 runs (8 atoms): 20 s (792 k-points) and 46 s (1,560 k-points) on 16 vCPUs (AMD EPYC).", "Our DFT code, r²SCAN single point (8 atoms, 336 k-points): 49 s on 4 vCPUs (AMD EPYC).", "Together these used 21 vCPU-minutes."]}}